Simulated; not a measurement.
{"formula": "Ba2SbTe5", "space_group": "I4mm", "property": "orbital make-up of the electronic states", "method": {"name": "r²SCAN+rVV10, with Löwdin's projections of the states", "program": "our DFT code", "known_error": "In our tests on 61 crystals, our DFT code and VASP agreed within 0.05 eV on a centre and 1 point on a share nine times in ten, but another choice of orbitals often changes a share by 10 to 60% of itself, and typically moves a centre by 0.1 eV, or by 0.3 for an early metal's d and 0.7 for a metal's p."}, "notes": ["Our DFT code projects the states on free atoms' orbitals, made orthogonal by Löwdin's method, and our own script averages over energy, so counts and shares are approximate.", "A shell's centre is the mean energy of the middle 80% of its filled states, over all its element's atoms, and its marks are the means around their 10% and 90% points. Its count includes its share of the bonds, so a formally empty shell has one too.", "Energies are from the Fermi level, and states are counted down to −17 eV. A shell may have gaps between its marks, so its centre is a mean and needn't be a level. Weight in a distant band can pull a mark far out, and the centre too.", "Densities of states are of both spins, and are converged to about 5%, except beside narrow peaks and in dips. Those at the Fermi level are averaged over about 0.1 eV, so beside a steep edge they take in its tail.", "The rest of the states lies in shells that aren't named, such as most elements' outer s, or in no orbital, as between the atoms. Most metals' empty p shells aren't projected on, so their neighbours' counts and shares take in part of that weight.", "The empty d shell of Ba is projected on for the shares, and not for the counts.", "The d shell of Ba is wide enough to take in part of the neighbours' states, so its weight at the Fermi level can be too high.", "These states are calculated without spin–orbit coupling, which would split Ba 5p, Sb 5p and Te 5p."], "values": {"filled_shells": {"Ba 5p": {"electrons_per_atom": 6.0, "centre_eV": -13.81, "lower_mark_eV": -14.0, "upper_mark_eV": -13.5}, "Sb 5s": {"electrons_per_atom": 1.8, "centre_eV": -9.51, "lower_mark_eV": -12.3, "upper_mark_eV": -4.1}, "Sb 5p": {"electrons_per_atom": 3.0, "centre_eV": null, "lower_mark_eV": null, "upper_mark_eV": -1.1}, "Te 5s": {"electrons_per_atom": 1.9, "centre_eV": -10.99, "lower_mark_eV": -12.9, "upper_mark_eV": -7.4}, "Te 5p": {"electrons_per_atom": 4.6, "centre_eV": -2.49, "lower_mark_eV": -5.4, "upper_mark_eV": -1.0}}, "states_at_the_fermi_level_per_eV_per_atom": 0.25, "mean_states_per_eV_per_atom_in_ranges_from_the_fermi_level": {"−1.5 to 0 eV": 0.59, "−0.3 to 0 eV": 0.27, "0 to 0.3 eV": 0.24, "0 to 1.5 eV": 0.31}, "shares_at_the_fermi_level_percent": {"Te 5p": 67, "Sb 5p": 15, "Ba 5d": 5, "Te 5s": 5, "Sb 5s": 4, "the rest": 4}, "states_at_the_fermi_level_per_eV_per_atom_of_its_element": {"Ba 5d": 0.055, "Sb 5s": 0.086, "Sb 5p": 0.29, "Te 5s": 0.02, "Te 5p": 0.27}}, "structure": {"cell": {"a": 8.318, "c": 8.699}, "sites": [["Ba", "4b", 0, 0.5, 0], ["Sb", "2a", 0, 0, 0.1782], ["Te", "2a", 0, 0, 0.8322], ["Te", "8c", 0.2456, 0.2456, 0.2516]], "relaxed_in": "r²SCAN+rVV10", "starting_structure": "a calculated one from the Alexandria database"}, "ground_state": {"method": "r²SCAN+rVV10", "program": "our DFT code", "energy_above_hull_meV_per_atom": 110, "magnetic_order": "none"}, "notes_on_the_results": {"notes": ["Part of Sb 5p lies far down, among the s bands, which pull its lower mark down to −9.4 eV, and can pull its centre too, which comes out at −3.84 eV, so neither is given as a value.", "Within 1.5 eV of the Fermi level the density of states, per eV and atom and averaged over about 0.1 eV, is highest (1.53) at −1.30 eV. It stays above half of that from −2.58 to −1.18 eV, which reaches beyond those 1.5 eV. Within 1.5 eV of the Fermi level it is lowest (0.16) at −0.50 eV."]}, "run_times": {"this_property": ["Our DFT code, r²SCAN+rVV10 single point with density of states, 2 runs (8 atoms, 6×6×6 k-mesh, 11×11×11 k-mesh for the density of states): 35 to 45 s each on 16 vCPUs.", "Of these, the runs added for the analysis of the shells (methods run: r²SCAN+rVV10) used 12 vCPU-minutes.", "Of these, the runs added for the analysis of the Fermi level (methods run: r²SCAN+rVV10) used 9.3 vCPU-minutes.", "A calculation may also rest on runs that weren't added for it."]}}